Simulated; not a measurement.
{"series": "A molecule breaks one of a surface atom's bonds (the etchant: HF; the proton's relay: none; the surface: Ge(111), with one H on each top Ge atom; the site: 1; the atom's end groups at first: (OH); the kind of bond: one to the solid; the earlier steps' gas: H₂O)", "what_changes": "the number of earlier steps on that atom", "about": "These values are gathered from the members' own records, and the series may have further members that aren't given here. A pair of members is compared in the methods that have both. The methods disagree on it if two put it in opposite orders, each by more than any stated margin, and it's otherwise too close to tell if one is within that margin. Signs are counted likewise. A percentage is null where the mean size is within the margin. Agreement between methods doesn't show that they're right.", "quantities": [{"quantity": "the barrier from the lowest earlier minimum on the surface to the saddle, in eV", "methods_and_checks": ["Plane-wave PAW DFT on slabs in VASP 6.6.1, with no zero-point terms. A learned potential proposed the structures, r²SCAN+rVV10 converged them, and any other method is a single point on those. Where 17 saddles from the same search were set against experiments, mostly for small molecules on silicon and metals, r²SCAN+rVV10's energy from the gas was off by 0.38 eV on average (70% of their mean size), and too low in 16. Against seven measured activation energies of eliminations from silanes, halodisilanes and germanes in the gas, r²SCAN+rVV10 with zero-point terms was off by 0.18 eV on average (8%), and missed our mark on the changes between like reactions (0.28 eV off, or about 100% of their mean size). On those molecules ωB97M-V (7%) and CCSD(T) (5%) met our marks. The highest step of one atom's removal didn't predict the measured activation energies of eight whole etches of Si and SiO₂, and missed our mark. Three of those, all by halogens or their atoms, had a stage for which no path to a stable product was found, and the other five were off by 0.8 eV on average (about 80%). These checks, and any counts of repeated searches, are from calculations in our DFT code, another code. The quickest 26 of 28 steps that were searched afresh in both codes had the same sort of outcome, though in one a search found only a part of the path. Their r²SCAN+rVV10 barriers and other energies differed by a mean 0.018 eV (under 2%), and by at most 0.05 eV but for two reaction energies (0.13 and 0.28 eV), whose searches probably found different products. The other 2 weren't compared. RPBE has no dispersion term, so can put a state that dispersion binds, as it does a large adsorbed molecule, far too high. The methods' agreement is therefore also counted without it. A value “on a cluster” is a hybrid's on the slab, corrected to the named method on a cluster that is cut from it, and so isn't independent of that hybrid's."], "members": [{"member": "0, (*Ge)₃Ge(OH), bond to *Ge (a back bond)", "note": "Its own record lists a doubt.", "r²SCAN+rVV10": 2.12, "HSE06-D3(BJ)": 2.34, "rev-vdW-DF2": 2.07, "RPBE": 2.23, "ωB97M-V on a cluster": 2.38}, {"member": "1, (*Ge)₂Ge(OH)₂, bond to *Ge (a back bond)", "note": "Its own record lists a doubt.", "r²SCAN+rVV10": 1.75, "HSE06-D3(BJ)": 1.96, "rev-vdW-DF2": 1.71, "RPBE": 1.87, "ωB97M-V on a cluster": 1.99}, {"member": "2, (*Ge)Ge(OH)₃, bond to *Ge (a back bond)", "note": "Earlier steps left its group in a pit, and the value includes the relief of any strain there.", "r²SCAN+rVV10": 1.87, "HSE06-D3(BJ)": 2.11, "rev-vdW-DF2": 1.83, "RPBE": 2.01, "ωB97M-V on a cluster": 2.18}], "agreement": {"margin": 0.03, "all methods but RPBE and ωB97M-V on a cluster": {"on_each_member's_sign": {"agree": 3, "disagree": 0}, "on_each_pair's_order": {"agree": 3, "disagree": 0}}, "all methods": {"on_each_member's_sign": {"agree": 3, "disagree": 0}, "on_each_pair's_order": {"agree": 3, "disagree": 0}}, "HSE06-D3(BJ) against r²SCAN+rVV10": {"on_each_member's_sign": {"agree": 3, "disagree": 0}, "on_each_pair's_order": {"agree": 3, "disagree": 0}, "mean_difference": 0.223, "mean_absolute_difference_as_percent_of_the_mean_size": 11.7, "mean_absolute_difference_in_changes_between_members_as_percent_of_their_mean_size": 8.1}, "rev-vdW-DF2 against r²SCAN+rVV10": {"on_each_member's_sign": {"agree": 3, "disagree": 0}, "on_each_pair's_order": {"agree": 3, "disagree": 0}, "mean_difference": -0.0433, "mean_absolute_difference_as_percent_of_the_mean_size": 2.3, "mean_absolute_difference_in_changes_between_members_as_percent_of_their_mean_size": 2.7}, "RPBE against r²SCAN+rVV10": {"on_each_member's_sign": {"agree": 3, "disagree": 0}, "on_each_pair's_order": {"agree": 3, "disagree": 0}, "mean_difference": 0.123, "mean_absolute_difference_as_percent_of_the_mean_size": 6.4, "mean_absolute_difference_in_changes_between_members_as_percent_of_their_mean_size": 8.1}, "ωB97M-V on a cluster against r²SCAN+rVV10": {"on_each_member's_sign": {"agree": 3, "disagree": 0}, "on_each_pair's_order": {"agree": 3, "disagree": 0}, "mean_absolute_difference_as_percent_of_the_mean_size": 14.1, "mean_absolute_difference_in_changes_between_members_as_percent_of_their_mean_size": 18.9}}}, {"quantity": "the largest rise on the whole way from the reactants to the products, any desorption included, in eV", "methods_and_checks": ["Plane-wave PAW DFT on slabs in VASP 6.6.1, with no zero-point terms. A learned potential proposed the structures, r²SCAN+rVV10 converged them, and any other method is a single point on those. Where 17 saddles from the same search were set against experiments, mostly for small molecules on silicon and metals, r²SCAN+rVV10's energy from the gas was off by 0.38 eV on average (70% of their mean size), and too low in 16. Against seven measured activation energies of eliminations from silanes, halodisilanes and germanes in the gas, r²SCAN+rVV10 with zero-point terms was off by 0.18 eV on average (8%), and missed our mark on the changes between like reactions (0.28 eV off, or about 100% of their mean size). On those molecules ωB97M-V (7%) and CCSD(T) (5%) met our marks. The highest step of one atom's removal didn't predict the measured activation energies of eight whole etches of Si and SiO₂, and missed our mark. Three of those, all by halogens or their atoms, had a stage for which no path to a stable product was found, and the other five were off by 0.8 eV on average (about 80%). These checks, and any counts of repeated searches, are from calculations in our DFT code, another code. The quickest 26 of 28 steps that were searched afresh in both codes had the same sort of outcome, though in one a search found only a part of the path. Their r²SCAN+rVV10 barriers and other energies differed by a mean 0.018 eV (under 2%), and by at most 0.05 eV but for two reaction energies (0.13 and 0.28 eV), whose searches probably found different products. The other 2 weren't compared. RPBE has no dispersion term, so can put a state that dispersion binds, as it does a large adsorbed molecule, far too high. The methods' agreement is therefore also counted without it. A value “on a cluster” is a hybrid's on the slab, corrected to the named method on a cluster that is cut from it, and so isn't independent of that hybrid's."], "members": [{"member": "0, (*Ge)₃Ge(OH), bond to *Ge (a back bond)", "note": "Its own record lists a doubt.", "r²SCAN+rVV10": 2.12, "HSE06-D3(BJ)": 2.34, "rev-vdW-DF2": 2.07, "RPBE": 2.23, "ωB97M-V on a cluster": 2.38}, {"member": "1, (*Ge)₂Ge(OH)₂, bond to *Ge (a back bond)", "note": "Its own record lists a doubt.", "r²SCAN+rVV10": 1.75, "HSE06-D3(BJ)": 1.96, "rev-vdW-DF2": 1.71, "RPBE": 1.87, "ωB97M-V on a cluster": 1.99}, {"member": "2, (*Ge)Ge(OH)₃, bond to *Ge (a back bond)", "note": "Earlier steps left its group in a pit, and the value includes the relief of any strain there.", "r²SCAN+rVV10": 1.87, "HSE06-D3(BJ)": 2.11, "rev-vdW-DF2": 1.83, "RPBE": 2.01, "ωB97M-V on a cluster": 2.18}], "agreement": {"margin": 0.03, "all methods but RPBE and ωB97M-V on a cluster": {"on_each_member's_sign": {"agree": 3, "disagree": 0}, "on_each_pair's_order": {"agree": 3, "disagree": 0}}, "all methods": {"on_each_member's_sign": {"agree": 3, "disagree": 0}, "on_each_pair's_order": {"agree": 3, "disagree": 0}}, "HSE06-D3(BJ) against r²SCAN+rVV10": {"on_each_member's_sign": {"agree": 3, "disagree": 0}, "on_each_pair's_order": {"agree": 3, "disagree": 0}, "mean_difference": 0.223, "mean_absolute_difference_as_percent_of_the_mean_size": 11.7, "mean_absolute_difference_in_changes_between_members_as_percent_of_their_mean_size": 8.1}, "rev-vdW-DF2 against r²SCAN+rVV10": {"on_each_member's_sign": {"agree": 3, "disagree": 0}, "on_each_pair's_order": {"agree": 3, "disagree": 0}, "mean_difference": -0.0433, "mean_absolute_difference_as_percent_of_the_mean_size": 2.3, "mean_absolute_difference_in_changes_between_members_as_percent_of_their_mean_size": 2.7}, "RPBE against r²SCAN+rVV10": {"on_each_member's_sign": {"agree": 3, "disagree": 0}, "on_each_pair's_order": {"agree": 3, "disagree": 0}, "mean_difference": 0.123, "mean_absolute_difference_as_percent_of_the_mean_size": 6.4, "mean_absolute_difference_in_changes_between_members_as_percent_of_their_mean_size": 8.1}, "ωB97M-V on a cluster against r²SCAN+rVV10": {"on_each_member's_sign": {"agree": 3, "disagree": 0}, "on_each_pair's_order": {"agree": 3, "disagree": 0}, "mean_absolute_difference_as_percent_of_the_mean_size": 14.1, "mean_absolute_difference_in_changes_between_members_as_percent_of_their_mean_size": 18.9}}}, {"quantity": "the saddle's energy from the gas, in eV", "methods_and_checks": ["Plane-wave PAW DFT on slabs in VASP 6.6.1, with no zero-point terms. A learned potential proposed the structures, r²SCAN+rVV10 converged them, and any other method is a single point on those. Where 17 saddles from the same search were set against experiments, mostly for small molecules on silicon and metals, r²SCAN+rVV10's energy from the gas was off by 0.38 eV on average (70% of their mean size), and too low in 16. Against seven measured activation energies of eliminations from silanes, halodisilanes and germanes in the gas, r²SCAN+rVV10 with zero-point terms was off by 0.18 eV on average (8%), and missed our mark on the changes between like reactions (0.28 eV off, or about 100% of their mean size). On those molecules ωB97M-V (7%) and CCSD(T) (5%) met our marks. The highest step of one atom's removal didn't predict the measured activation energies of eight whole etches of Si and SiO₂, and missed our mark. Three of those, all by halogens or their atoms, had a stage for which no path to a stable product was found, and the other five were off by 0.8 eV on average (about 80%). These checks, and any counts of repeated searches, are from calculations in our DFT code, another code. The quickest 26 of 28 steps that were searched afresh in both codes had the same sort of outcome, though in one a search found only a part of the path. Their r²SCAN+rVV10 barriers and other energies differed by a mean 0.018 eV (under 2%), and by at most 0.05 eV but for two reaction energies (0.13 and 0.28 eV), whose searches probably found different products. The other 2 weren't compared. RPBE has no dispersion term, so can put a state that dispersion binds, as it does a large adsorbed molecule, far too high. The methods' agreement is therefore also counted without it. A value “on a cluster” is a hybrid's on the slab, corrected to the named method on a cluster that is cut from it, and so isn't independent of that hybrid's."], "members": [{"member": "0, (*Ge)₃Ge(OH), bond to *Ge (a back bond)", "note": "Its own record lists a doubt.", "r²SCAN+rVV10": 1.55, "HSE06-D3(BJ)": 1.82, "rev-vdW-DF2": 1.53, "RPBE": 1.97, "ωB97M-V on a cluster": 1.86}, {"member": "1, (*Ge)₂Ge(OH)₂, bond to *Ge (a back bond)", "note": "Its own record lists a doubt.", "r²SCAN+rVV10": 1.13, "HSE06-D3(BJ)": 1.38, "rev-vdW-DF2": 1.12, "RPBE": 1.49, "ωB97M-V on a cluster": 1.43}, {"member": "2, (*Ge)Ge(OH)₃, bond to *Ge (a back bond)", "note": "Earlier steps left its group in a pit, and the value includes the relief of any strain there.", "r²SCAN+rVV10": 1.3, "HSE06-D3(BJ)": 1.6, "rev-vdW-DF2": 1.31, "RPBE": 1.71, "ωB97M-V on a cluster": 1.68}], "agreement": {"margin": 0.03, "all methods but RPBE and ωB97M-V on a cluster": {"on_each_member's_sign": {"agree": 3, "disagree": 0}, "on_each_pair's_order": {"agree": 3, "disagree": 0}}, "all methods": {"on_each_member's_sign": {"agree": 3, "disagree": 0}, "on_each_pair's_order": {"agree": 3, "disagree": 0}}, "HSE06-D3(BJ) against r²SCAN+rVV10": {"on_each_member's_sign": {"agree": 3, "disagree": 0}, "on_each_pair's_order": {"agree": 3, "disagree": 0}, "mean_difference": 0.273, "mean_absolute_difference_as_percent_of_the_mean_size": 20.6, "mean_absolute_difference_in_changes_between_members_as_percent_of_their_mean_size": 11.9}, "rev-vdW-DF2 against r²SCAN+rVV10": {"on_each_member's_sign": {"agree": 3, "disagree": 0}, "on_each_pair's_order": {"agree": 3, "disagree": 0}, "mean_difference": -0.00667, "mean_absolute_difference_as_percent_of_the_mean_size": 1.0, "mean_absolute_difference_in_changes_between_members_as_percent_of_their_mean_size": 7.1}, "RPBE against r²SCAN+rVV10": {"on_each_member's_sign": {"agree": 3, "disagree": 0}, "on_each_pair's_order": {"agree": 3, "disagree": 0}, "mean_difference": 0.397, "mean_absolute_difference_as_percent_of_the_mean_size": 29.9, "mean_absolute_difference_in_changes_between_members_as_percent_of_their_mean_size": 14.3}, "ωB97M-V on a cluster against r²SCAN+rVV10": {"on_each_member's_sign": {"agree": 3, "disagree": 0}, "on_each_pair's_order": {"agree": 3, "disagree": 0}, "mean_difference": 0.33, "mean_absolute_difference_as_percent_of_the_mean_size": 24.9, "mean_absolute_difference_in_changes_between_members_as_percent_of_their_mean_size": 19.0}}}, {"quantity": "the adsorption energy, in eV", "methods_and_checks": ["Plane-wave PAW DFT on slabs in VASP 6.6.1, with no zero-point terms. A learned potential proposed the structures, r²SCAN+rVV10 converged them, and any other method is a single point on those. Where 17 saddles from the same search were set against experiments, mostly for small molecules on silicon and metals, r²SCAN+rVV10's energy from the gas was off by 0.38 eV on average (70% of their mean size), and too low in 16. Against seven measured activation energies of eliminations from silanes, halodisilanes and germanes in the gas, r²SCAN+rVV10 with zero-point terms was off by 0.18 eV on average (8%), and missed our mark on the changes between like reactions (0.28 eV off, or about 100% of their mean size). On those molecules ωB97M-V (7%) and CCSD(T) (5%) met our marks. The highest step of one atom's removal didn't predict the measured activation energies of eight whole etches of Si and SiO₂, and missed our mark. Three of those, all by halogens or their atoms, had a stage for which no path to a stable product was found, and the other five were off by 0.8 eV on average (about 80%). These checks, and any counts of repeated searches, are from calculations in our DFT code, another code. The quickest 26 of 28 steps that were searched afresh in both codes had the same sort of outcome, though in one a search found only a part of the path. Their r²SCAN+rVV10 barriers and other energies differed by a mean 0.018 eV (under 2%), and by at most 0.05 eV but for two reaction energies (0.13 and 0.28 eV), whose searches probably found different products. The other 2 weren't compared. RPBE has no dispersion term, so can put a state that dispersion binds, as it does a large adsorbed molecule, far too high. The methods' agreement is therefore also counted without it. A value “on a cluster” is a hybrid's on the slab, corrected to the named method on a cluster that is cut from it, and so isn't independent of that hybrid's."], "members": [{"member": "0, (*Ge)₃Ge(OH), bond to *Ge (a back bond)", "note": "Its own record lists a doubt.", "r²SCAN+rVV10": -0.57, "HSE06-D3(BJ)": -0.53, "rev-vdW-DF2": -0.54, "ωB97M-V on a cluster": -0.51}, {"member": "1, (*Ge)₂Ge(OH)₂, bond to *Ge (a back bond)", "note": "Its own record lists a doubt.", "r²SCAN+rVV10": -0.62, "HSE06-D3(BJ)": -0.58, "rev-vdW-DF2": -0.59, "RPBE": -0.37, "ωB97M-V on a cluster": -0.56}, {"member": "2, (*Ge)Ge(OH)₃, bond to *Ge (a back bond)", "note": "Earlier steps left its group in a pit, and the value includes the relief of any strain there.", "r²SCAN+rVV10": -0.57, "HSE06-D3(BJ)": -0.51, "rev-vdW-DF2": -0.52, "RPBE": -0.3, "ωB97M-V on a cluster": -0.5}]}, {"quantity": "the reaction energy, in eV", "methods_and_checks": ["Plane-wave PAW DFT on slabs in VASP 6.6.1, with no zero-point terms. A learned potential proposed the structures, r²SCAN+rVV10 converged them, and any other method is a single point on those. Where 17 saddles from the same search were set against experiments, mostly for small molecules on silicon and metals, r²SCAN+rVV10's energy from the gas was off by 0.38 eV on average (70% of their mean size), and too low in 16. Against seven measured activation energies of eliminations from silanes, halodisilanes and germanes in the gas, r²SCAN+rVV10 with zero-point terms was off by 0.18 eV on average (8%), and missed our mark on the changes between like reactions (0.28 eV off, or about 100% of their mean size). On those molecules ωB97M-V (7%) and CCSD(T) (5%) met our marks. The highest step of one atom's removal didn't predict the measured activation energies of eight whole etches of Si and SiO₂, and missed our mark. Three of those, all by halogens or their atoms, had a stage for which no path to a stable product was found, and the other five were off by 0.8 eV on average (about 80%). These checks, and any counts of repeated searches, are from calculations in our DFT code, another code. The quickest 26 of 28 steps that were searched afresh in both codes had the same sort of outcome, though in one a search found only a part of the path. Their r²SCAN+rVV10 barriers and other energies differed by a mean 0.018 eV (under 2%), and by at most 0.05 eV but for two reaction energies (0.13 and 0.28 eV), whose searches probably found different products. The other 2 weren't compared. RPBE has no dispersion term, so can put a state that dispersion binds, as it does a large adsorbed molecule, far too high. The methods' agreement is therefore also counted without it. A value “on a cluster” is a hybrid's on the slab, corrected to the named method on a cluster that is cut from it, and so isn't independent of that hybrid's."], "members": [{"member": "0, (*Ge)₃Ge(OH), bond to *Ge (a back bond)", "note": "Its own record lists a doubt.", "HSE06-D3(BJ)": 0.48, "rev-vdW-DF2": 0.35, "RPBE": 0.75, "ωB97M-V on a cluster": 0.34}, {"member": "1, (*Ge)₂Ge(OH)₂, bond to *Ge (a back bond)", "note": "Its own record lists a doubt. It's to the lowest product found, which is at another bond or site than the path. The path's own is -0.13 eV in r²SCAN+rVV10.", "r²SCAN+rVV10": -0.18, "HSE06-D3(BJ)": -0.02, "rev-vdW-DF2": -0.06, "RPBE": 0.17}, {"member": "2, (*Ge)Ge(OH)₃, bond to *Ge (a back bond)", "note": "Earlier steps left its group in a pit, and the value includes the relief of any strain there.", "r²SCAN+rVV10": -0.26, "HSE06-D3(BJ)": -0.17, "rev-vdW-DF2": -0.12, "RPBE": -0.87, "ωB97M-V on a cluster": -0.33}]}]}